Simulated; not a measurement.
{"material": "amorphous SiO₂/largely crystalline HfO₂ with an oxide layer of 50% Al and 50% Ho, at 10.9×10¹⁴ cations/cm²", "family": "thinner and thicker dipole layers between amorphous silica and largely crystalline hafnia", "design": {"dopant": "Al", "codopant": "Ho", "share": 50, "cations": 12}, "added_cations_1e14_per_cm2": {"Al": 5.44, "Ho": 5.44}, "method": "Learned potentials made this structure. NEP89 quenched the two films, and PET-MAD relaxed them, and then, with every mass set to 25 u, melted the middle of the stack at 5000 K, held it at 3200 K for 4.5 ps, cooled it to 1400 K in 9 ps and then to 100 K, and relaxed it. r²SCAN in our DFT code at 500 eV (PAW, Γ point, dipole correction) then relaxed it for up to 12 steps, towards 0.12 eV/Å. Atoms tagged 0 stayed where the potentials put them, and those tagged 2 moved as one body. The undoped stacks' and crystalline oxides' values were calculated beforehand in our DFT code, with the same PAW files. A threshold shift is the vacuum step of a blank, which is the same stack with a layer of HfO₂, less this stack's. The learned potential is poor for open 4f shells, so it melted Y in place of Ho, and only the DFT relaxation tells the two apart. There Ho is trivalent, with its 4f electrons held in the core, so their levels are left out of the gap. The blank's layer has as many cations as this one. What HSE06 adds to the blank is taken from a blank with eight. No cell was tested for whether bonds still join the silica to the hafnia.", "check_against_measurements": "At this dose the method failed its check. With La, Al and Y, mean shifts from the blank were 0.37 V off, where predicting no shift gives 0.29, though the three came out in the measured order. From the stack with no layer, which wasn't the check's zero, they were 0.20 V off. The measured values were interpolated or scaled from other doses, and the other elements and quantities are unchecked at this one. Measured with Al alone, in other stacks: +40 mV for each 10¹⁴/cm² (Suarez-Segovia et al., IEEE Electron Device Letters), and +0.12 V for 0.56 nm of its oxide (Zheng et al., IEEE Transactions on Electron Devices, 2022). No measured shift was compared for Ho.", "limits": "There is no silicon channel, gate metal or fixed charge, and the layer was put at the interface by hand. The potentials have no explicit long-range electrostatics. PET-MAD's energies favour large dipoles more than r²SCAN's do, so it probably exaggerates differences between layers. The slab's free faces can set its gap. The melt's height is fixed by an assumed volume for each oxide, which the added thickness mostly repeats.", "note": "This is one small glass. Its step scatters from glass to glass by 0.6 to 1.2 V, depending on the layer, so only the mean of many is a prediction. A state's shares are as our DFT code divides it among the atoms, and another division would give other shares.", "caution": "Some of these results are doubtful; see the notes after them.", "zero_of_the_shifts": "The blank only adds HfO₂ to HfO₂, which should shift nothing, yet its vacuum step lies 0.41 ± 0.05 V from that of the stack with no layer, for an unknown cause. So the zero of these shifts is unsure by about that much, and those from the blank were mostly more negative than the measured ones. This layer's mean shift is negative from the blank and positive from the stack with no layer, so the calculation doesn't show which way it moves a threshold.", "threshold_shift_of_all_cells_V": {"mean": -0.282, "standard_error": 0.087, "cells": 128, "mean_from_the_stack_with_no_layer": 0.128}, "r2SCAN": {"vacuum_step_hafnia_less_silica_eV": -0.554, "slab_gap_eV": 3.515, "highest_filled_state_shares": {"Si": 0.0, "O": 0.94, "Hf": 0.06, "Ho": 0.0, "Al": 0.0}, "lowest_empty_state_shares": {"Si": 0.0, "O": 0.46, "Hf": 0.54, "Ho": 0.0, "Al": 0.0}, "threshold_shift_V": -0.088, "largest_force_left_eV_per_angstrom": 0.097, "dopants": {"Al": {"effective_coordination_number": 3.92, "oxygen_bond_angstrom": 1.767, "share_of_its_oxygens_on_Si": 0.48, "share_of_its_oxygens_on_Hf": 0.43}, "Ho": {"effective_coordination_number": 4.96, "oxygen_bond_angstrom": 2.223, "share_of_its_oxygens_on_Si": 0.41, "share_of_its_oxygens_on_Hf": 0.55}}, "Si_O_Si_bridges": 39, "oxygens_on_one_Si": 18, "O_O_bonds": 0}, "structure_from_the_learned_potentials": {"cell_angstrom": [10.5, 10.5, 30.0], "elements": "Si Si O O Si O Si O Si Si O O O O O O Si O O Si O O Si O O O O O Si O O O O Si O O Si Si O O Si O Si Si O O Si Si O O O O O O Si O O O O O O O Si O O Si O Si Si O O Si O O O O O O Hf O Hf O O O Hf O O O O O O O Hf O O Hf O O O Hf O Hf Hf Hf Hf O Hf O Hf Hf O Hf O O O O O Hf O O Hf Hf O O Hf Hf O O O O O O O O O Hf Hf O O O Hf O Hf Hf O O O Ho O Al O O O O Ho Ho Al O Al Ho O O O O Al Ho O O O Al Ho Al O O", "tags": "010100001110000111011110010011111110011000011100010101100011100111101110222111122111211111221222111121221221211221212112212121111211122211211112111111111111111111111111111111", "positions_angstrom": [[4.026, 0.804, 5.993], [8.727, 4.772, 10.305], [7.85, 9.579, 5.147], [7.873, 6.034, 9.689], [6.425, 9.243, 5.905], [7.815, 1.216, 8.361], [9.622, 6.257, 5.822], [5.628, 2.714, 8.64], [4.661, 8.281, 10.293], [2.584, 2.469, 10.694], [1.924, 6.267, 13.719], [0.784, 2.546, 5.302], [5.471, 4.987, 5.354], [0.204, 5.222, 5.122], [9.85, 6.064, 7.441], [5.602, 7.617, 9.177], [6.986, 2.184, 9.398], [1.985, 9.49, 8.88], [6.724, 6.075, 7.414], [6.448, 6.248, 8.978], [10.197, 4.604, 9.573], [3.35, 3.732, 9.989], [0.728, 7.097, 14.365], [9.876, 7.841, 5.475], [8.093, 5.905, 5.313], [4.673, 9.89, 10.084], [2.8, 4.302, 5.242], [1.184, 4.244, 7.315], [5.034, 3.871, 14.409], [6.396, 1.359, 10.743], [1.523, 6.523, 8.742], [1.96, 1.672, 9.433], [2.825, 8.017, 17.564], [4.598, 3.965, 8.952], [5.45, 5.139, 9.641], [3.598, 0.368, 7.527], [8.024, 10.09, 8.271], [1.678, 8.003, 9.494], [5.273, 7.869, 11.732], [4.524, 2.376, 5.837], [1.084, 0.961, 5.606], [5.212, 10.276, 5.521], [9.383, 9.387, 5.717], [9.523, 8.993, 10.876], [8.93, 5.08, 11.839], [3.782, 1.583, 11.331], [1.238, 4.073, 5.703], [2.177, 0.593, 8.315], [4.113, 4.438, 7.494], [8.822, 7.996, 11.925], [6.049, 7.687, 5.506], [3.1, 7.711, 10.403], [2.629, 0.649, 5.125], [8.376, 9.419, 9.714], [1.433, 8.506, 16.983], [6.734, 9.429, 7.507], [9.28, 9.691, 7.322], [1.032, 0.646, 7.193], [7.907, 3.379, 9.95], [1.4, 2.612, 11.782], [0.292, 8.122, 10.29], [10.432, 10.447, 5.024], [4.257, 4.004, 5.937], [7.135, 6.416, 13.644], [0.962, 0.93, 13.718], [6.905, 6.007, 15.177], [10.115, 10.404, 11.395], [0.467, 5.274, 8.335], [4.99, 0.554, 11.148], [5.418, 9.706, 16.298], [9.437, 10.166, 15.488], [6.55, 6.152, 5.82], [5.524, 9.82, 24.164], [7.99, 8.401, 22.822], [2.974, 9.944, 24.277], [9.099, 4.187, 20.09], [2.511, 3.065, 20.578], [0.05, 1.721, 22.108], [1.859, 3.362, 17.586], [10.497, 9.972, 24.32], [9.826, 1.397, 23.967], [9.083, 2.027, 12.821], [0.269, 8.131, 22.33], [3.552, 4.698, 18.132], [9.592, 4.735, 23.834], [4.164, 4.368, 13.143], [4.017, 2.787, 15.117], [7.367, 6.374, 20.713], [1.087, 10.018, 20.805], [0.265, 4.808, 22.196], [3.085, 6.601, 24.205], [8.014, 4.549, 22.65], [4.015, 1.57, 20.064], [0.589, 3.06, 24.114], [8.458, 6.427, 24.295], [6.745, 10.005, 22.594], [8.22, 1.438, 17.551], [7.828, 9.189, 17.947], [5.11, 3.504, 19.892], [3.218, 5.035, 20.152], [5.553, 1.345, 22.358], [4.79, 8.488, 20.244], [4.229, 8.283, 23.716], [1.918, 3.056, 22.588], [7.467, 9.598, 15.869], [2.741, 8.31, 22.301], [1.63, 10.007, 22.671], [0.681, 4.953, 18.184], [4.28, 1.097, 23.968], [9.718, 2.191, 20.288], [6.984, 1.043, 15.344], [9.651, 8.076, 23.872], [0.398, 6.487, 24.176], [6.938, 7.324, 16.164], [2.819, 4.848, 22.361], [0.454, 2.32, 18.752], [5.806, 1.787, 24.976], [6.982, 4.303, 20.498], [5.479, 8.238, 22.136], [8.676, 3.007, 24.676], [6.955, 6.375, 22.778], [10.207, 5.812, 19.701], [8.064, 0.917, 23.246], [5.502, 0.964, 18.748], [4.348, 4.984, 23.87], [10.032, 5.165, 16.348], [5.377, 5.299, 15.314], [9.067, 6.163, 17.905], [4.23, 6.588, 20.525], [3.505, 3.061, 24.039], [9.365, 0.243, 19.708], [4.534, 7.868, 14.214], [5.607, 4.78, 22.175], [5.577, 6.813, 24.152], [2.759, 1.192, 22.447], [1.712, 6.511, 22.607], [7.361, 0.406, 19.094], [6.631, 9.671, 20.556], [6.037, 4.34, 24.656], [1.41, 4.423, 15.811], [7.658, 2.805, 16.092], [1.573, 6.183, 20.427], [7.574, 7.246, 18.732], [6.866, 2.854, 23.736], [5.308, 10.449, 12.599], [1.641, 1.884, 16.258], [0.579, 8.52, 13.673], [10.406, 0.797, 17.202], [3.261, 1.968, 18.275], [0.464, 9.989, 14.562], [6.617, 5.163, 18.648], [5.893, 3.048, 17.018], [3.75, 10.139, 20.292], [9.835, 6.216, 14.286], [4.641, 7.72, 16.486], [3.751, 6.438, 12.758], [8.698, 6.497, 12.825], [0.756, 7.245, 16.063], [10.396, 9.251, 19.818], [4.611, 1.195, 16.678], [5.616, 7.82, 18.563], [0.462, 9.167, 18.118], [7.943, 4.913, 15.768], [7.655, 2.189, 20.358], [5.684, 8.773, 13.236], [1.919, 2.9, 14.336], [7.189, 9.32, 13.911], [1.554, 9.751, 15.945], [9.455, 7.731, 19.87], [0.054, 1.349, 12.256], [7.251, 1.211, 13.17], [5.255, 4.14, 18.191], [6.484, 3.187, 14.146], [9.636, 3.195, 16.283]]}, "structure_after_r2SCAN": {"cell_angstrom": [10.5, 10.5, 30.0], "elements": "Si Si O O Si O Si O Si Si O O O O O O Si O O Si O O Si O O O O O Si O O O O Si O O Si Si O O Si O Si Si O O Si Si O O O O O O Si O O O O O O O Si O O Si O Si Si O O Si O O O O O O Hf O Hf O O O Hf O O O O O O O Hf O O Hf O O O Hf O Hf Hf Hf Hf O Hf O Hf Hf O Hf O O O O O Hf O O Hf Hf O O Hf Hf O O O O O O O O O Hf Hf O O O Hf O Hf Hf O O O Ho O Al O O O O Ho Ho Al O Al Ho O O O O Al Ho O O O Al Ho Al O O", "tags": "010100001110000111011110010011111110011000011100010101100011100111101110222111122111211111221222111121221221211221212112212121111211122211211112111111111111111111111111111111", "positions_angstrom": [[4.026, 0.804, 5.993], [8.741, 4.793, 10.302], [7.85, 9.579, 5.147], [7.893, 6.058, 9.685], [6.425, 9.243, 5.905], [7.815, 1.216, 8.361], [9.622, 6.257, 5.822], [5.628, 2.714, 8.64], [4.695, 8.328, 10.28], [2.614, 2.501, 10.664], [2.032, 6.473, 13.576], [0.784, 2.546, 5.302], [5.471, 4.987, 5.354], [0.204, 5.222, 5.122], [9.85, 6.064, 7.441], [5.635, 7.644, 9.174], [7.0, 2.204, 9.385], [2.002, 9.494, 8.861], [6.724, 6.075, 7.414], [6.468, 6.269, 8.978], [10.207, 4.605, 9.572], [3.371, 3.757, 9.961], [0.837, 7.28, 14.244], [9.876, 7.841, 5.475], [8.093, 5.905, 5.313], [4.698, 9.94, 10.073], [2.8, 4.302, 5.242], [1.184, 4.244, 7.315], [5.163, 3.962, 14.401], [6.433, 1.392, 10.74], [1.519, 6.528, 8.749], [1.984, 1.68, 9.425], [3.001, 8.116, 17.456], [4.623, 3.983, 8.944], [5.47, 5.158, 9.636], [3.598, 0.368, 7.527], [8.024, 10.09, 8.271], [1.709, 8.011, 9.494], [5.334, 7.955, 11.718], [4.524, 2.376, 5.837], [1.084, 0.961, 5.606], [5.212, 10.276, 5.521], [9.383, 9.387, 5.717], [9.575, 9.077, 10.859], [8.958, 5.116, 11.831], [3.812, 1.623, 11.32], [1.238, 4.073, 5.703], [2.177, 0.593, 8.315], [4.113, 4.438, 7.494], [8.878, 8.078, 11.901], [6.049, 7.687, 5.506], [3.148, 7.742, 10.37], [2.629, 0.649, 5.125], [8.392, 9.451, 9.714], [1.638, 8.648, 16.85], [6.734, 9.429, 7.507], [9.28, 9.691, 7.322], [1.032, 0.646, 7.193], [7.919, 3.408, 9.923], [1.433, 2.721, 11.725], [0.329, 8.179, 10.288], [10.432, 10.447, 5.024], [4.257, 4.004, 5.937], [7.218, 6.538, 13.576], [1.101, 1.06, 13.62], [7.055, 6.122, 15.116], [10.149, 10.513, 11.328], [0.467, 5.274, 8.335], [5.024, 0.593, 11.149], [5.618, 9.806, 16.266], [9.616, 10.333, 15.423], [6.55, 6.152, 5.82], [5.813, 9.939, 24.063], [8.278, 8.52, 22.721], [3.263, 10.063, 24.176], [9.367, 4.331, 19.969], [2.748, 3.196, 20.464], [0.325, 1.841, 22.007], [2.08, 3.492, 17.444], [10.786, 10.09, 24.219], [10.114, 1.516, 23.866], [9.142, 2.104, 12.83], [0.556, 8.234, 22.236], [3.792, 4.818, 18.022], [9.881, 4.854, 23.734], [4.224, 4.432, 13.166], [4.162, 2.895, 15.153], [7.675, 6.497, 20.613], [1.338, 10.134, 20.713], [0.555, 4.904, 22.101], [3.374, 6.72, 24.104], [8.302, 4.668, 22.55], [4.23, 1.714, 19.922], [0.878, 3.179, 24.013], [8.747, 6.546, 24.194], [7.034, 10.124, 22.493], [8.415, 1.556, 17.423], [8.057, 9.334, 17.856], [5.351, 3.633, 19.784], [3.466, 5.17, 20.044], [5.842, 1.464, 22.258], [5.04, 8.624, 20.173], [4.518, 8.402, 23.615], [2.207, 3.175, 22.487], [7.657, 9.726, 15.806], [3.03, 8.429, 22.2], [1.919, 10.126, 22.57], [0.922, 5.101, 18.05], [4.569, 1.216, 23.867], [10.002, 2.356, 20.201], [7.099, 1.155, 15.291], [9.94, 8.195, 23.771], [0.687, 6.606, 24.075], [7.128, 7.44, 16.091], [3.108, 4.968, 22.26], [0.697, 2.486, 18.646], [6.095, 1.906, 24.875], [7.246, 4.429, 20.384], [5.764, 8.361, 22.04], [8.965, 3.126, 24.575], [7.244, 6.494, 22.677], [10.462, 5.966, 19.575], [8.353, 1.036, 23.146], [5.765, 1.13, 18.662], [4.637, 5.103, 23.769], [10.232, 5.302, 16.237], [5.538, 5.393, 15.273], [9.292, 6.311, 17.798], [4.474, 6.718, 20.436], [3.794, 3.18, 23.938], [9.654, 0.422, 19.553], [4.708, 7.948, 14.229], [5.896, 4.91, 22.061], [5.866, 6.932, 24.051], [3.048, 1.311, 22.346], [2.001, 6.63, 22.506], [7.618, 0.564, 19.017], [6.908, 9.789, 20.45], [6.326, 4.459, 24.555], [1.589, 4.549, 15.653], [7.877, 2.926, 15.96], [1.818, 6.3, 20.324], [7.821, 7.395, 18.648], [7.155, 2.973, 23.636], [5.36, 10.504, 12.599], [1.736, 2.019, 16.144], [0.654, 8.701, 13.565], [10.583, 0.942, 17.144], [3.479, 2.066, 18.124], [0.634, 10.142, 14.495], [6.844, 5.313, 18.559], [6.151, 3.198, 16.924], [4.014, 10.281, 20.187], [9.963, 6.37, 14.191], [4.852, 7.851, 16.471], [3.921, 6.518, 12.811], [8.787, 6.575, 12.772], [0.915, 7.409, 15.936], [10.658, 9.409, 19.69], [4.923, 1.322, 16.617], [5.854, 7.958, 18.492], [0.684, 9.334, 17.985], [8.125, 5.035, 15.65], [7.934, 2.327, 20.265], [5.824, 8.847, 13.215], [2.111, 2.981, 14.253], [7.325, 9.46, 13.844], [1.788, 9.876, 15.805], [9.728, 7.892, 19.756], [0.109, 1.454, 12.218], [7.307, 1.285, 13.128], [5.495, 4.283, 18.091], [6.588, 3.273, 14.051], [9.826, 3.343, 16.244]]}, "notes_on_the_results": {"known_limit": "Where our DFT code holds a lanthanide's 4f shell in the core, it uses pslibrary's PAW files with an added f projector. That projector was set by agreement with VASP, so a repeat in VASP isn't wholly independent. "}, "run_times": ["melt and quench of 2 cells with the learned potential PET-MAD, 64 runs (174 atoms): 2,247 to 5,195 s each on 4 vCPUs (AMD EPYC, Intel Xeon).", "r²SCAN relaxation in our DFT code, 128 runs (174 atoms): 154 to 872 s each on 16 vCPUs (AMD EPYC, Intel Xeon).", "HSE06 single point in our DFT code, 4 runs (174 atoms): 819 to 1,365 s each on 16 vCPUs (AMD EPYC, Intel Xeon)."]}